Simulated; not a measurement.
{"formula": "Rb2Mn3Se4", "space_group": "Ibam", "property": "electronic permittivity and Born charges", "method": {"name": "HSE06 perturbation theory, with the ions held, on the structure from r²SCAN+rVV10, in its magnetic order", "program": "dft", "known_error": "In our tests of HSE06 on 15 magnetic insulators, beside four in which it gave no value or didn't finish, the electronic permittivity was typically 6% from the measured one, and no crystal's mean error was much over 10%, except in two compounds of Eu, whose values were 20 and 51% too high."}, "notes": ["The indices and the reflectance, at normal incidence, hold well below the gap and above the vibrations, and the polarisability is by Clausius and Mossotti's relation. A single permittivity is a mean over directions, and the single index and the reflectance follow from the mean electronic permittivity. The principal indices are listed lowest first, and the birefringence is their spread.", "Tensors have x along a and y in the plane of a and b, and a Born tensor is that of the atom at its site's listed position, with a row for each direction of the field. An element's sites are numbered in the structure's order.", "The structure's stability wasn't tested in HSE06.", "The remaining notes are on the crystal's structure and ground state.", "Without a U, the gap in r²SCAN+rVV10 of a compound with moments on an open d shell can be several times too narrow.", "r²SCAN+rVV10 can choose the wrong magnetic order, or give one to a crystal that really has none."], "structure": {"cell": {"a": 5.946, "b": 11.679, "c": 14.033}, "sites": [["Rb", "8j", 0.2346, 0.3782, 0], ["Mn", "4a", 0, 0, 0.25], ["Mn", "8g", 0, 0.2601, 0.25], ["Se", "16k", 0.2309, 0.1308, 0.1451]], "relaxed_in": "r²SCAN+rVV10", "starting_structure": "a calculated one from the Materials Project"}, "values": {"electronic_permittivity": 4.53, "refractive_index": 2.13, "principal_refractive_indices": [2.034, 2.17, 2.179], "birefringence": 0.146, "reflectance_below_the_gap": 0.13, "electronic_polarisability_Å3_per_formula_unit": 31.4, "electronic_permittivity_tensor": [[4.75, 0, 0], [0, 4.71, 0], [0, 0, 4.14]], "born_charges_e": [{"site": "Rb", "mean": 1.37, "tensor": [[1.23, 0.12, 0], [0.02, 1.23, 0], [0, 0, 1.65]]}, {"site": "Mn1", "mean": 1.57, "tensor": [[1.49, 0, 0], [0, 2.34, 0], [0, 0, 0.88]]}, {"site": "Mn2", "mean": 1.41, "tensor": [[1.9, 0, 0.35], [0, 1.43, 0], [0.05, 0, 0.9]]}, {"site": "Se", "mean": -1.78, "tensor": [[-1.94, -0.33, 0.16], [-0.34, -1.92, -0.26], [0.2, -0.24, -1.49]]}]}, "ground_state": {"method": "r²SCAN+rVV10", "program": "dft", "energy_above_hull_meV_per_atom": 0, "magnetic_order": "antiferromagnetic"}, "run_times": {"this_property": ["HSE06 single point (18 atoms, 12 k-points, spin-polarised): 70 s on 16 vCPUs (AMD EPYC).", "HSE06 DFPT permittivity and Born charges with their ground state (18 atoms, 12 k-points, further k-points of its own for the field's response, spin-polarised): 6.9 min on 32 vCPUs (AMD EPYC).", "Together these used 4.0 vCPU-hours."]}}